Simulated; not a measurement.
{"formula": "Ba6Ag2Zn", "space_group": "Immm", "property": "magnetic ground state among collinear orders", "method": {"name": "r²SCAN", "program": "dft", "known_error": "On metals with no moment on V to Ni or in an f shell in our tests, it told rightly whether a magnet has a net moment or is an antiferromagnet in 4 of 7, gave moments to 7 of 18 that have no magnetic order, and made weak magnets' moments several times too large. Its competing phases and elements may have used any of our builds. Put on one zero, their energies agreed within 0.13 meV per atom in nine of ten, but about one magnetic run in fifty ended in another state."}, "notes": ["The moments are spins alone, and a site's is that within a sphere whose radius is about 0.4 of its atom's shortest bond.", "A label such as Ba1 counts that element's sites, in the structure's order.", "r²SCAN can give a metal moments that are too large, or that the real one lacks, and can choose the wrong order."], "caution": "Some of these results are doubtful; see the notes after them.", "values": {"magnetic_order": "ferromagnetic", "kind_of_order_is_decided_in_this_method": false, "net_moment_μB_per_formula_unit": 0.12, "magnetisation_T": 0.004, "site_moments_μB": {"Ba1": 0.06, "Ba2": -0.04, "Ag1": -0.07, "Zn1": 0.16, "Zn2": 0.08}, "spin_polarisation_at_fermi_level_percent": -27, "list_of_orders": [{"order": "parallel spins", "energy_meV_per_magnetic_atom": 0}, {"order": "spins opposed in half of the Zn1–Zn2 pairs at 8.11 Å", "energy_meV_per_magnetic_atom": 46}, {"order": "no moments", "energy_meV_per_magnetic_atom": 123}]}, "structure": {"cell": {"a": 11.085, "b": 11.837, "c": 12.004}, "sites": [["Ba", "8l", 0, 0.3236, 0.2495], ["Ba", "8m", 0.1872, 0, 0.1619], ["Ba", "8n", 0.2702, 0.333, 0], ["Ag", "4g", 0, 0.1747, 0], ["Ag", "4i", 0, 0, 0.3829], ["Zn", "2b", 0, 0.5, 0.5], ["Zn", "2d", 0.5, 0, 0.5]], "relaxed_in": "r²SCAN", "starting_structure": "a guess, made by putting other elements into a known structure and scaling its cell"}, "ground_state": {"method": "r²SCAN", "program": "dft", "energy_above_hull_meV_per_atom": 29}, "notes_on_the_results": {"notes": ["A rougher run with slight opposed spins ended close enough in energy to parallel spins that those may not be the lowest, so the kind of order isn't decided.", "By their coarse meshes of k-points, the list's energies can be several meV off.", "The polarisation is averaged over about 0.1 eV, and is negative since it favours the minority spin.", "Another structure of this formula, one from Alexandria in space group Fmmm, lies 24 meV per atom below the crystal.", "No state is clearly lower than this one, of those found from four collinear starts. The list's distances and energies, per Zn, are from rougher runs with fewer k-points, on the structure relaxed from parallel spins. One rougher run, whose opposed spins are slight within the atomic spheres, ended 19.2 meV per Zn above parallel spins, and isn't counted among the other states. So parallel spins may lead by less or not at all."]}}